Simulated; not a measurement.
{"material": "La(111) on Ta₂C(01−12) (anti-CdI₂ structure)", "family": "metal films on conducting carbides and nitrides", "design": {"metal": "La(111)", "substrate": "Ta2C(01-12)"}, "interface": "La(111) on Ta₂C(01−12) (anti-CdI₂ structure)", "metal_structure": "fcc", "model": "A clean film on a clean face, at 0 K. It is strained to a common cell with at least six of its atoms to a layer, and never to a smaller one or a multiple of that, even where the two lattices match, so it usually meets the face at many different sites. The work of adhesion is the work to part them, or twice the metal's surface energy if that is less. The contact angle follows from it by the Young–Dupré equation.", "method": "r²SCAN+rVV10 with PAW at 450 eV, in the DFT code. The learned potential PET-MAD searched for the face's reconstruction and the film's placing, and DFT relaxed the lowest that it found, with the ceramic's lower half held and the film's outer layers rigid. There is no dipole correction. Each material's crystal and surface energy, and an insulator's band edges, were calculated once beforehand, and aren't among this design's timed runs.", "check_against_measurements": {"summary": "The work of adhesion was compared with published wetting, mostly read at second hand (Samsonov 1980, Xiao 1996, Nicholas 1998, Frage 2002, and others). Nearly all is of liquid drops, whose works were divided by 0.78, the median ratio of the liquids' measured tensions to the calculated surface energies. Only six pairs on these crystals were scored, too few for a verdict. Changes between Ag, Cu, Co and Ni on TiN were 0.89 J/m² off, against 1.68 for predicting none. The one change of substrate was 2.7 J/m² off, against a single doubtful angle for Co on ZrN, so the least change is supported only for a change of metal. On TiN and TiC, Ag, Cu, Co and Sn came out 0.5 to 1.2 J/m² too high. Pairs that reacted in the laboratory or were disputed were left out, though some are allowed here, such as Co on TiC. The angle was not scored, and the height is unchecked. Those six are all on the rock salt structure. Two that were found later, Cu on Mo₂C and Ag on Ti₂SnC, were missed by 0.1 and 0.2 J/m². The second was calculated to wet fully, so its value is just twice silver's surface energy. The other structures are unchecked, as are films of Sb, Bi and compounds.", "properties": {"work of adhesion": {"bar": "missed, with an error in a change of 1.30 J/m² where at most 0.45 was allowed, on 4 independent changes where 8 were needed", "least_change_taken_as_resolved": "1.5 J/m²"}}}, "caution": "Some of these results are doubtful; see the notes after them.", "work_of_adhesion_J_per_m2": 1.7, "work_to_part_J_per_m2": 3.0, "work_to_part_before_sides_relax_J_per_m2": 3.59, "work_to_part_by_PET_MAD_J_per_m2": 2.77, "given_back_as_sides_relax_J_per_m2": {"film": 0.51, "ceramic": 0.07}, "contact_angle_degrees": 0, "metal_surface_energy_J_per_m2": 0.85, "ceramic_surface_energy_mean_of_both_faces_J_per_m2": 3.46, "first_layer_above_highest_ceramic_atom_angstrom": 2.18, "first_layer_to_nearest_ceramic_atom": {"La–Ta": {"least_angstrom": 3.19, "mean_angstrom": 3.31, "film_atoms": 12, "film_atoms_near_the_least": 12, "near_means_within_angstrom": 0.35}, "La–C": {"least_angstrom": 2.62, "mean_angstrom": 3.36, "film_atoms": 12, "film_atoms_near_the_least": 6, "near_means_within_angstrom": 0.35}}, "in_the_top_angstrom_of_a_cell_of_the_bare_face": "2 Ta and 1 C", "area_angstrom2": 135.8, "film_principal_strains": [0.0085, -0.0527], "angle_as_laid_between_film_shortest_in_plane_bond_and_face_shortest_repeat_degrees": 19.9, "k_mesh": [3, 2, 1], "crystals": ["Ta₂C is indexed in P-3m1, with a = 3.103 Å, c = 4.933 Å, as DFT relaxed it. It started from the Crystallography Open Database's entry 8101059, which PET-MAD relaxed first."], "structure_relaxed_by_PET_MAD": {"cell_angstrom": [[-9.308, 0.0, 0.0], [-3.103, -14.59, 0.0], [0.0, 0.0, 30.18]], "elements": ["Ta", "Ta", "Ta", "Ta", "Ta", "Ta", "C", "C", "C", "C", "C", "C", "Ta", "Ta", "Ta", "Ta", "Ta", "Ta", "Ta", "Ta", "Ta", "Ta", "Ta", "Ta", "C", "C", "C", "C", "C", "C", "Ta", "Ta", "Ta", "Ta", "Ta", "Ta", "Ta", "Ta", "Ta", "Ta", "Ta", "Ta", "C", "C", "C", "C", "C", "C", "Ta", "Ta", "Ta", "Ta", "Ta", "Ta", "Ta", "Ta", "Ta", "Ta", "Ta", "Ta", "C", "C", "C", "C", "C", "C", "Ta", "Ta", "Ta", "Ta", "Ta", "Ta", "Ta", "Ta", "Ta", "Ta", "Ta", "Ta", "C", "C", "C", "C", "C", "C", "Ta", "Ta", "Ta", "Ta", "Ta", "Ta", "La", "La", "La", "La", "La", "La", "La", "La", "La", "La", "La", "La", "La", "La", "La", "La", "La", "La", "La", "La", "La", "La", "La", "La", "La", "La", "La", "La", "La", "La", "La", "La", "La", "La", "La", "La", "La", "La", "La", "La", "La", "La", "La", "La", "La", "La", "La", "La"], "positions_angstrom": [[-7.756, -1.872, 5.5], [-4.653, -1.872, 5.5], [-7.756, -9.167, 5.5], [-1.55, -1.872, 5.5], [-4.653, -9.167, 5.5], [-10.859, -9.167, 5.5], [-9.307, -3.366, 5.597], [-6.204, -3.366, 5.597], [-9.307, -10.661, 5.597], [-3.102, -3.366, 5.597], [-6.204, -10.661, 5.597], [-3.102, -10.661, 5.597], [-7.756, -4.801, 6.101], [-4.653, -4.801, 6.101], [-7.756, -12.096, 6.101], [-1.55, -4.801, 6.101], [-4.653, -12.096, 6.101], [-10.858, -12.096, 6.101], [-9.308, -7.133, 7.158], [-6.205, -7.133, 7.158], [-9.308, -14.427, 7.158], [-3.102, -7.133, 7.158], [-6.205, -14.427, 7.158], [-3.102, -14.427, 7.158], [-7.756, -1.349, 7.527], [-4.653, -1.349, 7.527], [-7.756, -8.644, 7.527], [-1.551, -1.349, 7.527], [-4.653, -8.644, 7.527], [-10.859, -8.644, 7.527], [-9.308, -2.846, 7.847], [-6.205, -2.846, 7.847], [-9.308, -10.141, 7.847], [-3.102, -2.846, 7.847], [-6.205, -10.141, 7.847], [-3.102, -10.141, 7.847], [-7.757, -5.164, 8.99], [-4.654, -5.164, 8.99], [-7.757, -12.458, 8.99], [-1.551, -5.164, 8.99], [-4.654, -12.458, 8.99], [-10.86, -12.458, 8.99], [-9.308, -6.671, 9.308], [-6.206, -6.671, 9.308], [-9.308, -13.966, 9.308], [-3.103, -6.671, 9.308], [-6.206, -13.966, 9.308], [-3.103, -13.966, 9.308], [-7.753, -0.872, 9.655], [-4.655, -0.874, 9.648], [-7.756, -8.17, 9.65], [-1.551, -0.875, 9.644], [-4.655, -8.171, 9.645], [-10.859, -8.169, 9.649], [-9.304, -3.184, 10.784], [-6.201, -3.19, 10.797], [-9.316, -10.476, 10.792], [-3.096, -3.195, 10.786], [-6.213, -10.489, 10.796], [-3.108, -10.481, 10.791], [-7.754, -4.682, 11.125], [-4.652, -4.686, 11.124], [-7.762, -11.979, 11.126], [-1.546, -4.683, 11.125], [-4.658, -11.977, 11.124], [-10.861, -11.976, 11.136], [-9.306, -6.2, 11.471], [-6.207, -6.21, 11.472], [-9.309, -13.498, 11.494], [-3.101, -6.206, 11.463], [-6.207, -13.506, 11.474], [-3.103, -13.497, 11.47], [-7.742, -1.21, 12.629], [-4.656, -1.244, 12.626], [-7.768, -8.507, 12.625], [-1.546, -1.221, 12.608], [-4.664, -8.516, 12.616], [-10.87, -8.494, 12.623], [-9.295, -2.656, 12.944], [-6.203, -2.68, 12.973], [-9.324, -9.945, 12.958], [-3.098, -2.68, 12.945], [-6.223, -9.959, 12.992], [-3.114, -9.951, 12.95], [-7.761, -4.148, 13.177], [-4.644, -4.174, 13.18], [-7.786, -11.441, 13.174], [-1.536, -4.154, 13.182], [-4.665, -11.444, 13.172], [-10.876, -11.426, 13.19], [-9.294, -9.377, 15.574], [-15.532, -6.795, 15.098], [-12.428, -6.39, 15.122], [-9.446, -13.412, 15.247], [-15.545, -10.518, 15.769], [-12.465, -9.523, 15.586], [-12.306, -16.63, 15.562], [-15.763, -14.097, 15.057], [-12.603, -13.572, 15.132], [-12.38, -20.669, 15.202], [-18.527, -17.42, 15.68], [-15.37, -17.14, 15.615], [-11.25, -7.956, 18.662], [-7.91, -7.246, 18.506], [-14.009, -5.614, 18.43], [-12.092, -11.81, 18.424], [-9.042, -10.896, 18.599], [-14.856, -9.415, 18.701], [-13.178, -15.307, 18.643], [-9.804, -14.556, 18.24], [-15.597, -13.207, 18.482], [-13.832, -19.309, 18.487], [-10.567, -18.244, 18.646], [-16.299, -16.681, 18.892], [-13.866, -7.851, 21.661], [-10.505, -6.635, 21.661], [-7.144, -5.419, 21.661], [-14.642, -11.498, 21.661], [-11.281, -10.282, 21.661], [-7.919, -9.066, 21.661], [-15.418, -15.145, 21.661], [-12.056, -13.93, 21.661], [-8.695, -12.714, 21.661], [-16.194, -18.793, 21.661], [-12.832, -17.577, 21.661], [-9.471, -16.361, 21.661], [-9.902, -8.661, 24.68], [-15.849, -7.445, 24.68], [-12.487, -6.23, 24.68], [-10.677, -12.309, 24.68], [-16.624, -11.093, 24.68], [-13.263, -9.877, 24.68], [-11.453, -15.956, 24.68], [-17.4, -14.74, 24.68], [-14.039, -13.524, 24.68], [-12.229, -19.603, 24.68], [-18.176, -18.388, 24.68], [-14.814, -17.172, 24.68]]}, "structure_relaxed_by_DFT": {"cell_angstrom": [[-9.308, 0.0, 0.0], [-3.103, -14.59, 0.0], [0.0, 0.0, 30.18]], "elements": ["Ta", "Ta", "Ta", "Ta", "Ta", "Ta", "C", "C", "C", "C", "C", "C", "Ta", "Ta", "Ta", "Ta", "Ta", "Ta", "Ta", "Ta", "Ta", "Ta", "Ta", "Ta", "C", "C", "C", "C", "C", "C", "Ta", "Ta", "Ta", "Ta", "Ta", "Ta", "Ta", "Ta", "Ta", "Ta", "Ta", "Ta", "C", "C", "C", "C", "C", "C", "Ta", "Ta", "Ta", "Ta", "Ta", "Ta", "Ta", "Ta", "Ta", "Ta", "Ta", "Ta", "C", "C", "C", "C", "C", "C", "Ta", "Ta", "Ta", "Ta", "Ta", "Ta", "Ta", "Ta", "Ta", "Ta", "Ta", "Ta", "C", "C", "C", "C", "C", "C", "Ta", "Ta", "Ta", "Ta", "Ta", "Ta", "La", "La", "La", "La", "La", "La", "La", "La", "La", "La", "La", "La", "La", "La", "La", "La", "La", "La", "La", "La", "La", "La", "La", "La", "La", "La", "La", "La", "La", "La", "La", "La", "La", "La", "La", "La", "La", "La", "La", "La", "La", "La", "La", "La", "La", "La", "La", "La"], "positions_angstrom": [[-7.756, -1.872, 5.5], [-4.653, -1.872, 5.5], [-7.756, -9.167, 5.5], [-1.55, -1.872, 5.5], [-4.653, -9.167, 5.5], [-10.859, -9.167, 5.5], [-9.307, -3.366, 5.597], [-6.204, -3.366, 5.597], [-9.307, -10.661, 5.597], [-3.102, -3.366, 5.597], [-6.204, -10.661, 5.597], [-3.102, -10.661, 5.597], [-7.756, -4.801, 6.101], [-4.653, -4.801, 6.101], [-7.756, -12.096, 6.101], [-1.55, -4.801, 6.101], [-4.653, -12.096, 6.101], [-10.858, -12.096, 6.101], [-9.308, -7.133, 7.158], [-6.205, -7.133, 7.158], [-9.308, -14.427, 7.158], [-3.102, -7.133, 7.158], [-6.205, -14.427, 7.158], [-3.102, -14.427, 7.158], [-7.756, -1.349, 7.527], [-4.653, -1.349, 7.527], [-7.756, -8.644, 7.527], [-1.551, -1.349, 7.527], [-4.653, -8.644, 7.527], [-10.859, -8.644, 7.527], [-9.308, -2.846, 7.847], [-6.205, -2.846, 7.847], [-9.308, -10.141, 7.847], [-3.102, -2.846, 7.847], [-6.205, -10.141, 7.847], [-3.102, -10.141, 7.847], [-7.757, -5.164, 8.99], [-4.654, -5.164, 8.99], [-7.757, -12.458, 8.99], [-1.551, -5.164, 8.99], [-4.654, -12.458, 8.99], [-10.86, -12.458, 8.99], [-9.308, -6.671, 9.308], [-6.206, -6.671, 9.308], [-9.308, -13.966, 9.308], [-3.103, -6.671, 9.308], [-6.206, -13.966, 9.308], [-3.103, -13.966, 9.308], [-7.754, -0.88, 9.626], [-4.657, -0.882, 9.624], [-7.758, -8.175, 9.625], [-1.551, -0.879, 9.616], [-4.656, -8.177, 9.618], [-10.859, -8.173, 9.621], [-9.313, -3.178, 10.78], [-6.211, -3.184, 10.785], [-9.308, -10.477, 10.781], [-3.106, -3.181, 10.776], [-6.21, -10.483, 10.776], [-3.108, -10.475, 10.768], [-7.76, -4.688, 11.096], [-4.659, -4.684, 11.084], [-7.76, -11.984, 11.089], [-1.553, -4.683, 11.094], [-4.659, -11.978, 11.085], [-10.86, -11.983, 11.09], [-9.31, -6.196, 11.466], [-6.205, -6.21, 11.454], [-9.307, -13.5, 11.47], [-3.108, -6.201, 11.446], [-6.207, -13.504, 11.446], [-3.105, -13.493, 11.451], [-7.756, -1.195, 12.621], [-4.675, -1.213, 12.624], [-7.763, -8.505, 12.612], [-1.561, -1.205, 12.592], [-4.658, -8.507, 12.595], [-10.862, -8.502, 12.591], [-9.311, -2.662, 12.923], [-6.212, -2.673, 12.961], [-9.309, -9.971, 12.936], [-3.115, -2.673, 12.929], [-6.212, -9.968, 12.972], [-3.105, -9.971, 12.906], [-7.761, -4.145, 13.161], [-4.654, -4.176, 13.149], [-7.764, -11.472, 13.155], [-1.557, -4.158, 13.164], [-4.652, -11.469, 13.153], [-10.866, -11.446, 13.148], [-9.267, -9.459, 15.505], [-15.564, -6.722, 15.034], [-12.352, -6.486, 14.996], [-9.366, -13.52, 15.249], [-15.517, -10.268, 15.698], [-12.466, -9.582, 15.501], [-12.409, -16.676, 15.496], [-15.579, -13.996, 15.022], [-12.405, -13.593, 15.105], [-12.308, -20.646, 15.268], [-18.621, -17.378, 15.662], [-15.565, -17.066, 15.569], [-11.603, -8.188, 18.679], [-8.25, -7.134, 18.694], [-14.216, -5.809, 18.545], [-12.452, -11.967, 18.563], [-9.087, -10.806, 18.718], [-15.045, -9.394, 18.7], [-13.212, -15.548, 18.745], [-9.841, -14.456, 18.47], [-15.776, -13.088, 18.661], [-13.927, -19.229, 18.585], [-10.658, -18.188, 18.76], [-16.495, -16.719, 18.836], [-13.714, -7.873, 21.649], [-10.353, -6.657, 21.649], [-6.991, -5.442, 21.649], [-14.49, -11.52, 21.649], [-11.128, -10.305, 21.649], [-7.767, -9.089, 21.649], [-15.266, -15.168, 21.649], [-11.904, -13.952, 21.649], [-8.543, -12.736, 21.649], [-16.041, -18.815, 21.649], [-12.68, -17.6, 21.649], [-9.318, -16.384, 21.649], [-9.749, -8.684, 24.668], [-15.696, -7.468, 24.668], [-12.335, -6.252, 24.668], [-10.525, -12.331, 24.668], [-16.472, -11.115, 24.668], [-13.111, -9.9, 24.668], [-11.301, -15.978, 24.668], [-17.248, -14.763, 24.668], [-13.886, -13.547, 24.668], [-12.076, -19.626, 24.668], [-18.024, -18.41, 24.668], [-14.662, -17.194, 24.668]]}, "work_of_adhesion_is_capped": "The calculated work to part is larger than the metal's own work of cohesion, so the work of adhesion is the latter. The work to part is the interface's, and a margin of under about 0.1 J/m² doesn't settle which would break first.", "notes_on_the_results": {"warnings": ["The first layer's atoms have moved sideways against one another by 1.2 Å in rms, so that layer has turned or rearranged under the rest of the film, and the results are for that structure. In PET-MAD this placing takes 2.77 J/m² to part, against a median of 2.76 for all 16."]}, "run_times": ["search of a film's placings with PET-MAD (138 atoms): 95 s on 16 vCPUs (AMD EPYC).", "r²SCAN+rVV10 relaxation of a slab, 5 runs (48 to 138 atoms): 54 to 2,618 s each on 16 vCPUs (AMD EPYC, Intel Xeon)."]}